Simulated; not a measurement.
{"formula": "In2O(PO4)", "space_group": "P-1", "property": "band gap", "method": {"name": "HSE06, without phonons or spin–orbit coupling, but for the values that name the coupling", "program": "dft", "known_error": "In our tests on 31 oxides and halides of Zn, Cd, Ga, In, Ge, Sn or Sb, HSE06's gap was nearly always narrower than the measured one, by 0.55 eV on average."}, "notes": ["HSE06's band edges were sought on its k-mesh, at points where the ground state's bands lie at or near their edges, and where its own levels pointed to a narrower gap. So a place that symmetry doesn't fix is usually taken from those bands, and is only rough.", "Coordinates of k are in the reciprocal axes of the conventional cell."], "values": {"band_gap_eV": 3.35, "gap_type": "indirect", "valence_top_at": "near k = (0.46, 0.37, −0.33)", "conduction_bottom_at": "zone-boundary point k = (0, 0.5, 0)", "least_direct_gap_eV": 3.59, "least_direct_gap_at": "zone-boundary point k = (0, 0.5, 0)", "band_gap_with_spin_orbit_eV": 3.35}, "structure": {"cell": {"a": 5.259, "b": 6.369, "c": 6.832, "alpha": 107.65, "beta": 109.26, "gamma": 95.76}, "sites": [["In", "2i", 0.0693, 0.2878, 0.0127], ["In", "2i", 0.3332, 0.8689, 0.7296], ["P", "2i", 0.3341, 0.3195, 0.6042], ["O", "2i", 0.1014, 0.3063, 0.3896], ["O", "2i", 0.2087, 0.1752, 0.7112], ["O", "2i", 0.256, 0.9865, 0.0359], ["O", "2i", 0.4214, 0.7673, 0.4374], ["O", "2i", 0.4433, 0.5639, 0.7749]], "relaxed_in": "r²SCAN", "starting_structure": "a measured one from the Crystallography Open Database"}, "ground_state": {"method": "r²SCAN", "program": "dft", "energy_above_hull_meV_per_atom": 0, "band_gap_eV": 2.74, "magnetic_order": "none"}, "notes_on_the_results": {"notes": ["Spin–orbit coupling doesn't change the gap in r²SCAN on this structure, and so is taken not to change HSE06's."]}, "run_times": {"this_property": ["HSE06 single point with band energies (16 atoms, 48 k-points, bands at 2 k-points): 79 s on 16 vCPUs (AMD EPYC).", "r²SCAN+SOC single point with band energies (16 atoms, 48 k-points, with a search for the band edges): 7.6 min on 16 vCPUs (AMD EPYC).", "Together these used 2.4 vCPU-hours.", "Of these, the runs added for a study of the band edges with spin–orbit coupling used 2.0 vCPU-hours."]}}